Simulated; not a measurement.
{"material": "La₀.₅Y₀.₅Al₀.₅Ga₀.₅O₃/AgNbO₃ on LSAT(001)", "family": "junctions of perovskite oxides", "design": {"substrate": "LSAT", "face": "001", "first": "La0.5Y0.5Al0.5Ga0.5O3", "second": "AgNbO3"}, "junction": "La₀.₅Y₀.₅Al₀.₅Ga₀.₅O₃/AgNbO₃ on LSAT(001)", "structure": "perovskite", "substrate": "LSAT", "face": "(001)", "method": {"program": "dft", "version": "0.2.0 for most permittivities and relaxations of superlattices", "settings": "PAW at 520 eV. Each layer is relaxed in r²SCAN as a strained bulk crystal. Its band edges are those of a dielectric-dependent hybrid, which is PBE0 with its share of exact exchange set once to the inverse of the layer's electronic permittivity in r²SCAN. r²SCAN adds the shifts from a finer k-mesh and from spin–orbit coupling. The potentials at the atoms of an r²SCAN superlattice line up the two layers, whose middles are held while the interfaces relax, and the barriers are the mean of its two interfaces'."}, "check_against_measurements": {"summary": "The barrier for holes was compared with five measured junctions (Schafranek et al., 2011; Treske et al., 2015; Baniecki et al., 2017; Kim et al., 2019; Hoffmann et al., 2026), which are too few for a verdict. Two of the five are photoemission values that their authors think 0.3 and 0.4 eV too small, and two more junctions were left out since laboratories disagree. Its mean error was 0.58 eV in a value, more than the measured values' mean size of 0.34 eV, and 0.43 eV in a change between two junctions, which beats predicting no change (0.73 eV) only through one of the five. Two barriers calculated as 1.1 eV were measured as 0.16 and 0.30 eV, and one calculated as −0.54 eV as 0.15 eV. HSE06, which hadn't been chosen beforehand, did better on the same five, with 0.37 eV in a value and 0.16 eV in a change. The barrier for electrons did worse than predicting no change, with a mean error of 1.2 eV on six junctions, whose values were derived from valence offsets and gaps, or from tunnelling fits that their authors call underestimates (Kim et al., 2017 and 2019; Cho et al., 2021). Alloys and the gaps are unchecked.", "properties": {"barrier for holes": {"bar": "missed, with too few cases, an error in a change of 0.43 eV, against a bar of 0.35 and 0.73 for predicting no change, and an error in a value of 0.58 eV, against a bar of 0.17", "least_change_taken_as_resolved": "0.75 eV"}}, "failed": {"barrier for electrons": "an error in a change of 0.83 eV, against a bar of 0.13 and 0.27 for predicting no change"}}, "warnings": "An alloy is one small ordered cell, the interfaces are undoped, and the atoms don't vibrate. Whether a layer could be grown, or would relax its strain, separate or take another structure, is untested. Each bulk layer keeps a centre of inversion, so a ferroelectric is calculated unpolarised. The superlattice's free planes can polarise. In five junctions with a titanate, barring their moves in the plane changed the r²SCAN line-up by up to 0.05 eV. Relaxed in the DFT code's r²SCAN, eleven alloys' lattice constants lay from 0.1% below to 0.8% above the interpolated ones, so an alloy's strains can be out by that much. Two B cations in equal amounts are in rock-salt order, whose gap may be far from a random alloy's. The layers share an AO plane at one interface and a BO₂ plane at the other, and the barriers are the mean of the two. Those planes leave no charge even where the cations' valences differ, so any electron gas is left out.", "definitions": "The barrier for electrons is the second layer's conduction edge less the first's, and that for holes is the first's valence edge less the second's. Of the four methods, the last is the result, and the only one that the check against measurements speaks of. The substrate only sets the lattice in the plane. Strain is positive under tension, against a lattice that in an alloy is interpolated linearly between calculated ones.", "barriers_from_the_first_layer_into_the_second_eV": {"r²SCAN": {"electrons": -3.457, "holes": -0.549}, "HSE06": {"electrons": -3.54, "holes": -0.534}, "dielectric-dependent hybrid": {"electrons": -3.785, "holes": -1.156}, "that hybrid with spin–orbit coupling": {"electrons": -3.787, "holes": -1.215}}, "calculated_alignment": "straddling (type I)", "layers": [{"material": "La₀.₅Y₀.₅Al₀.₅Ga₀.₅O₃", "is_an_ordered_model_of_an_alloy": true, "strains_along_the_cell_vectors_in_the_plane_percent": [1.69, 1.69], "principal_strains_in_the_plane_percent": [1.69, 1.69], "strain_along_the_growth_percent": -1.2, "mean_bonds_A": {"Al–O": 1.925, "Ga–O": 1.996}, "mean_B_O_B_angles_degrees": {"in the plane": 155.9, "across the plane": 152.9}, "electronic_permittivity_r2scan": 4.23, "share_of_exact_exchange": 0.236, "orbitals_of_the_edges_r2scan": {"valence": {"O 2p": 0.935, "La 5p": 0.015, "La 5d": 0.035, "La 4f": 0.005}, "conduction": {"O 2s": 0.036, "O 2p": 0.093, "La 5d": 0.439, "La 4f": 0.13, "Y 4d": 0.292}}, "gap_eV": {"r²SCAN": 5.353, "HSE06": 6.421, "dielectric-dependent hybrid": 7.045, "that hybrid with spin–orbit coupling": 7.044}, "structure_before_relaxing_A": {"symbols": ["O", "O", "O", "O", "O", "O", "O", "O", "O", "O", "O", "O", "Al", "Ga", "Ga", "Al", "La", "Y", "La", "Y"], "cell": [[5.463, 0.0, 0.0], [0.0, 5.463, 0.0], [0.0, 0.0, 7.519827]], "positions": [[1.229175, 1.502325, -0.188024], [3.960675, 1.229175, 0.188024], [1.502325, 4.233825, -0.188024], [4.233825, 3.960675, 0.188024], [0.273108, 0.0, 1.879957], [2.458392, 2.7315, 1.879957], [1.229175, 1.502325, 3.947938], [3.960675, 1.229175, 3.571889], [1.502325, 4.233825, 3.947938], [4.233825, 3.960675, 3.571889], [-0.273108, 0.0, 5.63987], [3.004608, 2.7315, 5.63987], [0.0, 0.0, 0.0], [2.7315, 2.7315, 0.0], [0.0, 0.0, 3.759913], [2.7315, 2.7315, 3.759913], [2.7315, 0.0, 1.879957], [0.0, 2.7315, 1.879957], [2.7315, 0.0, 5.63987], [0.0, 2.7315, 5.63987]]}, "structure_after_relaxing_A": {"symbols": ["O", "O", "O", "O", "O", "O", "O", "O", "O", "O", "O", "O", "Al", "Ga", "Ga", "Al", "La", "Y", "La", "Y"], "cell": [[5.463, 0.0, 0.0], [0.0, 5.463, 0.0], [0.010218, -0.018699, 7.504814]], "positions": [[1.124393, 1.552079, 7.162922], [3.962438, 1.172292, 0.275323], [1.51078, 4.272009, 7.229491], [4.348825, 3.892222, 0.341891], [0.375078, 0.178364, 1.842333], [2.244324, 2.745232, 1.908791], [1.186346, 1.596133, 4.097446], [3.915873, 1.225163, 3.463933], [1.557346, 4.219138, 4.040881], [4.286873, 3.848168, 3.407367], [5.098141, -0.197063, 5.662481], [3.228894, 2.699068, 5.596022], [0.0, -0.0, -0.0], [2.7315, 2.7315, 0.0], [0.005109, -0.00935, 3.752407], [2.736609, 2.72215, 3.752407], [2.765857, -0.180236, 1.876418], [-0.043353, 2.481714, 1.872459], [2.707362, 0.161537, 5.628396], [0.053571, 2.962586, 5.632355]]}}, {"material": "AgNbO₃", "is_an_ordered_model_of_an_alloy": false, "strains_along_the_cell_vectors_in_the_plane_percent": [-1.66, -1.66], "principal_strains_in_the_plane_percent": [-1.66, -1.66], "strain_along_the_growth_percent": 1.24, "mean_bonds_A": {"Nb–O": 1.985}, "mean_B_O_B_angles_degrees": {"in the plane": 155.4, "across the plane": 166.2}, "electronic_permittivity_r2scan": 7.33, "share_of_exact_exchange": 0.136, "orbitals_of_the_edges_r2scan": {"valence": {"O 2p": 0.417, "Ag 4d": 0.582}, "conduction": {"Nb 4d": 0.998}}, "gap_eV": {"r²SCAN": 1.346, "HSE06": 2.346, "dielectric-dependent hybrid": 2.104, "that hybrid with spin–orbit coupling": 2.043}, "structure_before_relaxing_A": {"symbols": ["O", "O", "O", "O", "O", "O", "O", "O", "O", "O", "O", "O", "Nb", "Nb", "Nb", "Nb", "Ag", "Ag", "Ag", "Ag"], "cell": [[5.463, 0.0, 0.0], [0.0, 5.463, 0.0], [0.0, 0.0, 7.935114]], "positions": [[1.229175, 1.502325, -0.198377], [3.960675, 1.229175, 0.198377], [1.502325, 4.233825, -0.198377], [4.233825, 3.960675, 0.198377], [0.273152, 0.0, 1.983779], [2.458348, 2.7315, 1.983779], [1.229175, 1.502325, 4.165934], [3.960675, 1.229175, 3.76918], [1.502325, 4.233825, 4.165934], [4.233825, 3.960675, 3.76918], [-0.273152, 0.0, 5.951336], [3.004652, 2.7315, 5.951336], [0.0, 0.0, 0.0], [2.7315, 2.7315, 0.0], [0.0, 0.0, 3.967557], [2.7315, 2.7315, 3.967557], [2.7315, 0.0, 1.983779], [0.0, 2.7315, 1.983779], [2.7315, 0.0, 5.951336], [0.0, 2.7315, 5.951336]]}, "structure_after_relaxing_A": {"symbols": ["O", "O", "O", "O", "O", "O", "O", "O", "O", "O", "O", "O", "Nb", "Nb", "Nb", "Nb", "Ag", "Ag", "Ag", "Ag"], "cell": [[5.463, 0.0, 0.0], [0.0, 5.463, 0.0], [0.0, 0.0, 7.953658]], "positions": [[1.093418, 1.63592, 7.780941], [3.824918, 1.09558, 0.172718], [1.638082, 4.36742, 7.780941], [4.369582, 3.82708, 0.172718], [0.23339, 0.057562, 1.988415], [2.49811, 2.789062, 1.988415], [1.093418, 1.63592, 4.149547], [3.824918, 1.09558, 3.804111], [1.638082, 4.36742, 4.149547], [4.369582, 3.82708, 3.804111], [5.22961, -0.057562, 5.965244], [2.96489, 2.673938, 5.965244], [0.0, 0.0, 0.0], [2.7315, 2.7315, 0.0], [0.0, 0.0, 3.976829], [2.7315, 2.7315, 3.976829], [2.72842, -0.052793, 1.988415], [0.00308, 2.678707, 1.988415], [2.73458, 0.052793, 5.965244], [-0.00308, 2.784293, 5.965244]]}}], "superlattice": {"thicknesses_A": {"AgNbO₃": 21.9, "La₀.₅Y₀.₅Al₀.₅Ga₀.₅O₃": 24.4}, "atoms_held": [1, 3, 6, 8, 11, 14, 17, 20, 23, 26, 29, 31, 34, 36, 39, 42, 45, 48, 51, 53, 56, 59, 63, 66, 70, 73, 76, 79, 82, 85, 89, 92, 95, 98, 102, 105, 108, 111, 115, 118], "structure_before_relaxing_A": {"symbols": ["O", "O", "O", "O", "O", "O", "O", "O", "O", "O", "O", "O", "O", "O", "O", "O", "O", "O", "O", "O", "O", "O", "O", "O", "O", "O", "O", "O", "O", "O", "O", "O", "O", "Nb", "Nb", "Nb", "Nb", "Nb", "Nb", "Nb", "Nb", "Nb", "Nb", "Nb", "Ag", "Ag", "Ag", "Ag", "Ag", "Ag", "Ag", "Ag", "Ag", "Ag", "Ag", "O", "O", "O", "O", "O", "O", "O", "O", "O", "O", "O", "O", "O", "O", "O", "O", "O", "O", "O", "O", "O", "O", "O", "O", "O", "O", "O", "O", "O", "O", "O", "O", "O", "O", "O", "O", "O", "O", "O", "Al", "Al", "Al", "Ga", "Ga", "Ga", "Ga", "Ga", "Ga", "Ga", "Al", "Al", "Al", "La", "La", "La", "Y", "Y", "Y", "La", "La", "La", "La", "Y", "Y", "Y"], "cell": [[5.463, 0.0, 0.0], [0.0, 5.463, 0.0], [0.033208, -0.060772, 46.263205]], "positions": [[1.126627, 1.575148, 46.090488], [1.093418, 1.63592, 7.780941], [1.093418, 1.63592, 15.734599], [3.824918, 1.09558, 8.126376], [3.824918, 1.09558, 16.080034], [1.671291, 4.306648, 46.090488], [1.638082, 4.36742, 7.780941], [1.638082, 4.36742, 15.734599], [4.369582, 3.82708, 8.126376], [4.369582, 3.82708, 16.080034], [0.23339, 0.057562, 1.988415], [0.23339, 0.057562, 9.942073], [0.23339, 0.057562, 17.895731], [2.49811, 2.789062, 1.988415], [2.49811, 2.789062, 9.942073], [2.49811, 2.789062, 17.895731], [1.093418, 1.63592, 4.149547], [1.093418, 1.63592, 12.103205], [1.093418, 1.63592, 20.056863], [3.824918, 1.09558, 3.804111], [3.824918, 1.09558, 11.757769], [3.824918, 1.09558, 19.711427], [1.638082, 4.36742, 4.149547], [1.638082, 4.36742, 12.103205], [1.638082, 4.36742, 20.056863], [4.369582, 3.82708, 3.804111], [4.369582, 3.82708, 11.757769], [4.369582, 3.82708, 19.711427], [5.22961, 5.405438, 5.965244], [5.22961, 5.405438, 13.918902], [2.96489, 2.673938, 5.965244], [2.96489, 2.673938, 13.918902], [2.96489, 2.673938, 21.87256], [0.0, -0.0, -0.0], [5.463, -0.0, 7.953658], [5.463, -0.0, 15.907316], [2.7315, 2.7315, 7.953658], [2.7315, 2.7315, 15.907316], [5.463, -0.0, 3.976829], [5.463, -0.0, 11.930487], [5.463, -0.0, 19.884145], [2.7315, 2.7315, 3.976829], [2.7315, 2.7315, 11.930487], [2.7315, 2.7315, 19.884145], [2.72842, 5.410207, 1.988415], [2.72842, 5.410207, 9.942073], [2.72842, 5.410207, 17.895731], [0.00308, 2.678707, 1.988415], [5.46608, 2.678707, 9.942073], [5.46608, 2.678707, 17.895731], [2.73458, 0.052793, 5.965244], [2.73458, 0.052793, 13.918902], [5.45992, 2.784293, 5.965244], [5.45992, 2.784293, 13.918902], [5.45992, 2.784293, 21.87256], [1.116729, 1.566103, 23.406871], [1.126947, 1.547404, 30.911685], [1.137165, 1.528705, 38.416499], [3.964992, 1.167617, 24.024086], [3.97521, 1.148918, 31.5289], [3.985428, 1.130219, 39.033714], [3.962438, 1.172292, 0.275323], [1.503116, 4.286033, 23.47344], [1.513334, 4.267334, 30.978254], [1.523552, 4.248635, 38.483068], [4.351379, 3.887547, 24.090654], [4.361597, 3.868848, 31.595468], [4.371815, 3.850149, 39.100282], [4.348825, 3.892222, 0.341891], [0.377632, 0.173689, 25.591096], [0.38785, 0.15499, 33.09591], [0.398068, 0.136291, 40.600724], [2.246878, 2.740557, 25.657554], [2.257096, 2.721858, 33.162368], [2.267314, 2.703159, 40.667182], [1.1889, 1.591458, 27.846209], [1.199118, 1.572759, 35.351023], [1.209336, 1.55406, 42.855837], [3.918427, 1.220488, 27.212696], [3.928645, 1.201789, 34.71751], [3.938863, 1.18309, 42.222324], [1.5599, 4.214463, 27.789644], [1.570118, 4.195764, 35.294458], [1.580336, 4.177065, 42.799272], [4.289427, 3.843493, 27.15613], [4.299645, 3.824794, 34.660944], [4.309863, 3.806095, 42.165758], [5.090477, 5.279961, 21.90643], [5.100695, 5.261262, 29.411244], [5.110913, 5.242563, 36.916058], [5.121131, 5.223864, 44.420872], [3.231448, 2.694393, 29.344785], [3.241666, 2.675694, 36.849599], [3.251884, 2.656995, 44.354413], [5.465554, -0.004675, 23.748763], [5.475772, -0.023374, 31.253577], [5.48599, -0.042073, 38.758391], [2.734054, 2.726825, 23.748763], [2.744272, 2.708126, 31.253577], [2.75449, 2.689427, 38.758391], [2.7315, 2.7315, 0.0], [5.470663, -0.014025, 27.50117], [5.480881, -0.032724, 35.005984], [5.491099, -0.051423, 42.510798], [2.739163, 2.717475, 27.50117], [2.749381, 2.698776, 35.005984], [2.759599, 2.680077, 42.510798], [2.768411, 5.278089, 25.625181], [2.778629, 5.25939, 33.129995], [2.788847, 5.240691, 40.634809], [5.422201, 2.477039, 25.621222], [5.432419, 2.45834, 33.126036], [5.442637, 2.439641, 40.63085], [2.699698, 0.175561, 21.872345], [2.709916, 0.156862, 29.377159], [2.720134, 0.138163, 36.881973], [2.730352, 0.119464, 44.386787], [0.056125, 2.957911, 29.381118], [0.066343, 2.939212, 36.885932], [0.076561, 2.920513, 44.390746]]}, "structure_after_relaxing_A": {"symbols": ["O", "O", "O", "O", "O", "O", "O", "O", "O", "O", "O", "O", "O", "O", "O", "O", "O", "O", "O", "O", "O", "O", "O", "O", "O", "O", "O", "O", "O", "O", "O", "O", "O", "Nb", "Nb", "Nb", "Nb", "Nb", "Nb", "Nb", "Nb", "Nb", "Nb", "Nb", "Ag", "Ag", "Ag", "Ag", "Ag", "Ag", "Ag", "Ag", "Ag", "Ag", "Ag", "O", "O", "O", "O", "O", "O", "O", "O", "O", "O", "O", "O", "O", "O", "O", "O", "O", "O", "O", "O", "O", "O", "O", "O", "O", "O", "O", "O", "O", "O", "O", "O", "O", "O", "O", "O", "O", "O", "O", "Al", "Al", "Al", "Ga", "Ga", "Ga", "Ga", "Ga", "Ga", "Ga", "Al", "Al", "Al", "La", "La", "La", "Y", "Y", "Y", "La", "La", "La", "La", "Y", "Y", "Y"], "cell": [[5.463, 0.0, 0.0], [0.0, 5.463, 0.0], [0.033208, -0.060772, 46.263205]], "positions": [[1.167651, 1.475907, 45.856434], [1.093418, 1.63592, 7.780941], [1.101529, 1.619199, 15.687275], [3.824918, 1.09558, 8.126376], [3.831452, 1.101746, 16.061769], [1.499198, 4.146476, 45.907807], [1.638082, 4.36742, 7.780941], [1.651632, 4.385227, 15.755927], [4.369582, 3.82708, 8.126376], [4.377895, 3.804695, 16.098616], [0.381105, 0.109337, 2.034926], [0.23339, 0.057562, 9.942073], [0.24098, 0.125553, 17.884523], [2.405613, 2.809326, 2.002676], [2.49811, 2.789062, 9.942073], [2.470875, 2.706617, 17.877441], [1.096196, 1.640135, 4.215732], [1.093418, 1.63592, 12.103205], [1.198047, 1.52148, 20.183857], [3.883363, 1.148596, 3.757306], [3.824918, 1.09558, 11.757769], [3.788057, 1.000438, 19.77188], [1.653064, 4.38768, 4.203919], [1.638082, 4.36742, 12.103205], [1.670887, 4.341528, 20.032298], [4.358934, 3.883183, 3.759339], [4.369582, 3.82708, 11.757769], [4.417552, 3.787423, 19.591461], [5.18382, 5.401671, 5.981635], [5.22961, 5.405438, 13.918902], [2.977209, 2.677774, 5.977388], [2.96489, 2.673938, 13.918902], [3.06086, 2.759528, 21.774489], [-0.036073, 0.022208, 0.196089], [5.463, 0.0, 7.953658], [5.34866, -0.025228, 15.9173], [2.7315, 2.7315, 7.953658], [2.620146, 2.750452, 15.870891], [5.495646, -0.095155, 4.073929], [5.463, 0.0, 11.930487], [5.46249, 0.056347, 19.887587], [2.696383, 2.634939, 3.896588], [2.7315, 2.7315, 11.930487], [2.801131, 2.800345, 19.845641], [2.784934, 5.345953, 1.97982], [2.72842, 5.410207, 9.942073], [2.682526, 5.448393, 17.856065], [-0.029603, 2.668667, 1.940729], [5.46608, 2.678707, 9.942073], [5.495455, 2.64072, 17.880079], [2.735134, 0.063645, 5.978273], [2.73458, 0.052793, 13.918902], [5.403503, 2.745851, 5.972544], [5.45992, 2.784293, 13.918902], [5.476372, 2.77528, 22.070906], [1.280897, 1.405628, 23.505647], [1.126947, 1.547404, 30.911685], [1.134684, 1.528141, 38.416196], [4.025397, 1.203435, 23.980499], [3.97521, 1.148918, 31.5289], [3.986081, 1.130798, 39.027315], [3.831264, 1.108403, 0.220681], [1.527801, 4.272148, 23.60431], [1.513334, 4.267334, 30.978254], [1.519885, 4.245164, 38.478881], [4.2595, 3.977653, 24.127106], [4.361597, 3.868848, 31.595468], [4.368373, 3.851143, 39.092923], [4.330949, 3.850805, 0.183374], [0.34412, 0.176948, 25.629117], [0.38785, 0.15499, 33.09591], [0.397116, 0.130915, 40.579095], [2.260124, 2.713204, 25.695764], [2.257096, 2.721858, 33.162368], [2.267487, 2.703827, 40.652615], [1.19646, 1.591786, 27.865707], [1.199118, 1.572759, 35.351023], [1.204882, 1.546726, 42.822104], [3.927992, 1.233592, 27.244871], [3.928645, 1.201789, 34.71751], [3.934143, 1.17769, 42.194441], [1.567473, 4.221193, 27.796784], [1.570118, 4.195764, 35.294458], [1.571453, 4.168973, 42.775249], [4.299981, 3.839987, 27.173744], [4.299645, 3.824794, 34.660944], [4.313327, 3.794284, 42.159097], [5.204031, 5.310124, 21.816928], [5.100745, 5.260584, 29.421316], [5.110913, 5.242563, 36.916058], [5.116759, 5.252028, 44.361153], [3.231919, 2.702529, 29.358732], [3.241666, 2.675694, 36.849599], [3.240458, 2.627759, 44.339719], [5.49153, -0.055471, 23.786877], [5.475772, -0.023374, 31.253577], [5.48379, -0.043385, 38.744855], [2.725335, 2.728967, 23.796676], [2.744272, 2.708126, 31.253577], [2.753715, 2.687897, 38.748257], [2.712925, 2.756784, 0.064902], [5.466013, -0.00748, 27.520312], [5.480881, -0.032724, 35.005984], [5.489817, -0.047525, 42.465882], [2.747188, 2.726342, 27.520167], [2.749381, 2.698776, 35.005984], [2.754083, 2.669273, 42.495662], [2.752976, 5.323005, 25.657745], [2.778629, 5.25939, 33.129995], [2.785479, 5.234715, 40.617219], [5.426128, 2.495032, 25.612799], [5.432419, 2.45834, 33.126036], [5.444117, 2.437907, 40.603829], [2.710932, 0.11887, 22.025857], [2.709458, 0.160579, 29.384292], [2.720134, 0.138163, 36.881973], [2.724117, 0.110454, 44.363064], [0.054965, 2.958176, 29.375392], [0.066343, 2.939212, 36.885932], [0.04989, 2.928875, 44.320927]]}}, "run_times": ["r²SCAN relaxation of a strained layer in the DFT code, 4 runs (20 atoms): 25 to 88 s each on 16 vCPUs (AMD EPYC, Intel Xeon).", "r²SCAN bands and permittivity of a strained layer in the DFT code, 2 runs (20 atoms): 103 to 126 s each on 16 vCPUs (AMD EPYC, Intel Xeon).", "r²SCAN, HSE06, dielectric-dependent hybrid and spin–orbit levels of a strained layer in the DFT code, 2 runs (20 atoms): 97 s each on 16 vCPUs (AMD EPYC).", "r²SCAN relaxation of the superlattice (120 atoms): 329 s on 16 vCPUs (AMD EPYC)."]}